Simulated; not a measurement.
{"formula": "Sr3In2Ga4", "space_group": "C2/m", "property": "electric field gradients and quadrupole couplings", "method": {"name": "r²SCAN", "program": "dft", "known_error": "In our tests on 74 crystals, 83 quadrupole couplings of various elements lay typically 10% from the measured ones, and within 25% four times in five, though small ones can be far off."}, "notes": ["The gradients are for atoms at rest. Vzz is the tensor's principal value of largest size. A coupling is the size of eQVzz/h, for the isotope's tabulated quadrupole moment Q (Stone, IAEA, INDC(NDS)-0833, 2021). A site's number counts its element's sites in the structure's order.", "Spin–orbit coupling is left out, which can move the gradients at and beside In. In our tests it moved some heavy elements' by next to nothing, and Bi's in Bi₂Se₃ by over half."], "caution": "Some of these results are doubtful; see the notes after them.", "values": {"sites": {"Sr1": {"Vzz_1e21_V_per_m2": 0.42, "asymmetry": 0.29, "isotope": "87Sr", "quadrupole_coupling_size_MHz": 3.13, "highest_NQR_line_MHz": 0.519}, "Sr2": {"Vzz_1e21_V_per_m2": -0.31, "asymmetry": 0.32, "isotope": "87Sr", "quadrupole_coupling_size_MHz": 2.3, "highest_NQR_line_MHz": 0.38}, "In": {"Vzz_1e21_V_per_m2": 5.17, "asymmetry": 0.74, "isotope": "115In", "quadrupole_coupling_size_MHz": 96.5, "highest_NQR_line_MHz": 15.3}, "Ga1": {"Vzz_1e21_V_per_m2": 3.91, "asymmetry": 0.64, "Vzz_axis": "at 89° to its shortest bond (to Ga)", "isotope": "69Ga", "quadrupole_coupling_size_MHz": 16.2, "highest_NQR_line_MHz": 8.61}, "Ga2": {"Vzz_1e21_V_per_m2": 3.31, "asymmetry": 0.67, "Vzz_axis": "at 88° to its shortest bond (to Ga)", "isotope": "69Ga", "quadrupole_coupling_size_MHz": 13.7, "highest_NQR_line_MHz": 7.33}}}, "structure": {"cell": {"a": 12.423, "b": 4.468, "c": 9.175, "beta": 97.14}, "sites": [["Sr", "2a", 0, 0, 0], ["Sr", "4i", 0.3348, 0, 0.3302], ["In", "4i", 0.387, 0, 0.723], ["Ga", "4i", 0.0536, 0, 0.397], ["Ga", "4i", 0.2755, 0, 0.9523]], "relaxed_in": "r²SCAN", "starting_structure": "a calculated one from the Alexandria database"}, "ground_state": {"method": "r²SCAN", "program": "dft", "energy_above_hull_meV_per_atom": 51, "magnetic_order": "none"}, "notes_on_the_results": {"notes": ["By Löwdin's projections, Ga1's p orbital along the axis of Vzz holds 0.81 electrons, and the two across it 0.77 each on average; Ga2's p orbital along the axis of Vzz holds 0.81 electrons, and the two across it 0.76 each on average. These counts move charge from anions to cations, so they compare only between sites with like neighbours, and to about 0.03 electron. In our tests an imbalance of under 0.2 electron followed the gradient poorly.", "At Sr1, Sr2 and In, a coarser mesh of k-points may change the gradient by up to a quarter, or by 0.04 × 10²¹ V/m² where it is small."]}, "run_times": {"this_property": ["r²SCAN single point with electric field gradients, 2 runs (9 atoms): 27 s (800 k-points) and 41 s (1,620 k-points) on 16 vCPUs.", "r²SCAN single point (9 atoms, 384 k-points): 13 s on 16 vCPUs (AMD EPYC).", "Together these used 22 vCPU-minutes."]}}